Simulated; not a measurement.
{"formula": "ScRuSi", "space_group": "P-62m", "property": "orbital make-up of the electronic states", "method": {"name": "r²SCAN, with Löwdin's projections of the states", "program": "our DFT code", "known_error": "In our tests on 61 crystals, our DFT code and VASP agreed within 0.05 eV on a centre and 1 point on a share nine times in ten, but another choice of orbitals often changes a share by 10 to 60% of itself, and typically moves a centre by 0.1 eV, or by 0.3 for an early metal's d and 0.7 for a metal's p."}, "notes": ["Our DFT code projects the states on free atoms' orbitals, made orthogonal by Löwdin's method, and our own script averages over energy, so counts and shares are approximate.", "A shell's centre is the mean energy of the middle 80% of its filled states, over all its element's atoms, and its marks are the means around their 10% and 90% points. Its count includes its share of the bonds, so a formally empty shell has one too.", "Energies are from the Fermi level, and states are counted down to −12 eV, or −17 for Sc 3d and Si 3p. A shell may have gaps between its marks, so its centre is a mean and needn't be a level. Weight in a distant band can pull a mark far out, and the centre too.", "Densities of states are of both spins, and are converged to about 5%, except beside narrow peaks and in dips. Those at the Fermi level are averaged over about 0.1 eV, so beside a steep edge they take in its tail.", "The rest of the states lies in shells that aren't named, such as most elements' outer s, or in no orbital, as between the atoms. Most metals' empty p shells aren't projected on, so their neighbours' counts and shares take in part of that weight.", "The d shell of Sc is wide enough to take in part of the neighbours' states, so its weight in the filled states and at the Fermi level can be too high."], "caution": "The crystal's structure or ground state is in some doubt; see the notes after the results.", "structure": {"cell": {"a": 6.894, "c": 3.357}, "sites": [["Sc", "3f", 0.4009, 0, 0], ["Ru", "3g", 0.7484, 0, 0.5], ["Si", "1a", 0, 0, 0], ["Si", "2d", "1/3", "2/3", 0.5]], "relaxed_in": "r²SCAN", "starting_structure": "a calculated one from the Materials Project"}, "values": {"filled_shells": {"Sc 3d": {"electrons_per_atom": 1.9, "centre_eV": -2.4, "lower_mark_eV": -6.2, "upper_mark_eV": -0.7}, "Ru 4d": {"electrons_per_atom": 7.4, "centre_eV": -2.68, "lower_mark_eV": -4.9, "upper_mark_eV": -1.3}, "Si 3p": {"electrons_per_atom": 3.0, "centre_eV": -3.37, "lower_mark_eV": -5.4, "upper_mark_eV": -1.0}}, "states_at_the_fermi_level_per_eV_per_atom": 0.21, "mean_states_per_eV_per_atom_in_ranges_from_the_fermi_level": {"−1.5 to 0 eV": 0.55, "−0.3 to 0 eV": 0.16, "0 to 0.3 eV": 0.32, "0 to 1.5 eV": 0.54}, "shares_at_the_fermi_level_percent": {"Sc 3d": 44, "Ru 4d": 30, "Si 3p": 18, "the rest": 9}, "states_at_the_fermi_level_per_eV_per_atom_of_its_element": {"Sc 3d": 0.28, "Ru 4d": 0.19, "Si 3p": 0.11}}, "ground_state": {"method": "r²SCAN", "program": "our DFT code", "energy_above_hull_meV_per_atom": 0, "magnetic_order": "none"}, "notes_on_the_results": {"notes": ["Within 1.5 eV of the Fermi level the density of states, per eV and atom and averaged over about 0.1 eV, is highest (1.12) at −1.45 eV. Within 1.5 eV of the Fermi level it is lowest (0.16) at −0.20 eV.", "The remaining notes are on the crystal's structure and ground state.", "Learned potentials relaxed some other structures of this formula and put them higher, and DFT didn't calculate them, so one may still be lower."]}, "run_times": {"this_property": ["Our DFT code, r²SCAN single point with density of states (9 atoms, 396 k-points, 2,420-point k-mesh for the density of states): 67 s on 4 vCPUs (Intel Xeon)."]}}